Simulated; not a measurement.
{"step": "Hf(CH2)(CH3)Cp2* → Hf(CH3)Cp2* + CH2*", "abbreviations": {"Cp": "cyclopentadienyl, C5H5"}, "face": "HfSi(210)", "about": "Part of a network of reactions for the thermal atomic layer deposition of HfSi on itself. The slab was cut from the crystal at rev-vdW-DF2's lattice (a = 6.878, b = 3.778, c = 5.234 Å), and is 6.0 Å thick, with its lowest 42% of atoms held and Si outermost. In rev-vdW-DF2 it had the lowest surface energy of 39 endings of 9 low-index faces that aren't polar, each in its smallest cell, at chemical potentials midway between those of the film's equilibria with its two neighbouring solids. In rev-vdW-DF2's tests of this slab with Cl, CO and an adatom, a finer k-mesh than the energies' moved an energy of adsorption by up to 0.004 eV (0.2%), a wider cell (where the site was the same) by 0.009 eV (0.5%), and more held layers by 0.07 eV (4.1%), where the percentages are of those energies' mean size.", "method": "Plane-wave PAW DFT in our DFT code. rev-vdW-DF2 made the structures and vibrations, from starts that learned potentials proposed, and r²SCAN+rVV10, optB88-vdW and RPBE are single points on those structures. optB88-vdW is close kin to rev-vdW-DF2, so their agreement shows little, and RPBE has no dispersion, so it binds large fragments too weakly. A star marks what is adsorbed. Each fragment is alone in its cell on a clean face, where a film that grows is crowded and rough. Energies are electronic, with no zero-point energy unless they say so. The slab is Hf48Si48, with its lowest 40 atoms held, in a cell of 2.14 nm² by 25 Å, with a dipole correction. Its k-mesh is 2×2 shifted for structures and 2×2 shifted for energies, which are extrapolated from a Gaussian smearing of 0.2 eV. Each energy had a search for lower electronic states. rev-vdW-DF2's also tested for a magnet, and the other methods have spin only where it found one. Wavenumbers are with the slab held still, so by the reduced mass the stretch of a bond to one of its atoms is too low, by up to about half where that atom is much the lighter. Reactants and products are each at their lowest found, and apart, from runs that aren't among those timed here. Atoms count as bonded within 1.22 times the sum of their covalent radii plus 0.1 Å, and hollows of different stacking aren't told apart.", "search": "The learned potential PET-MAD began 18 scans and 40 guesses with the bonds half made, and refined the lowest, which it also tried at 24 other places. Another learned potential climbed from 32 copies of the lowest tops. DFT tried 3 of the lowest paths, and a lower one may exist. Moves between sites and conformers are taken to be faster than the step. One calculator jumped between all these structures, which is the likely cause of any warning on its trajectory's energy.", "known_errors": ["Against 15 barriers of small molecules on Ru, Rh, Ir and NiAl, derived from measurements (three are those of functionals that match molecular beams, one of them RPBE), the mean absolute error was 0.41 eV (46% of the mean size) in rev-vdW-DF2, 0.50 (55%) in r²SCAN+rVV10, 0.35 (39%) in optB88-vdW and 0.16 (18%) in RPBE. On average rev-vdW-DF2 put the 7 from the gas 0.56 eV (77%) too low, the 5 splittings on the surface 0.29 eV (31%) too low and the 3 recombinations 0.28 eV (22%) too high. In rev-vdW-DF2, 29 differences between them of over 0.2 eV (0.87 on average) were 58% off, and 86% had the right sign. So rev-vdW-DF2 missed our pass mark (0.2 eV and 25%, with differences under 50% off and 85% right in sign). RPBE met it. Trends between faces are barely tested. No measured case had a halogen, a precursor or a large ligand, or was on Mo or a silicide.", "In all 26 whole reactions that were checked against tabulated enthalpies (of metal halides, carbonyls and RuO₄), all four methods put the way from the gaseous precursor to the film too far uphill, by a mean 1.6 to 1.9 eV a molecule (47% to 57% of the mean size). Their spread doesn't show this error, and how it's shared among the steps is unknown.", "A random 162 steps were searched again on PET-MAD alone, about three times as hard and from another seed. In rev-vdW-DF2 its top was over 0.1 eV lower (about 14% of a typical barrier) in 24, and that much higher in 11. Only 10 of the lower ones were converged saddles that lead to the products, and those were at most 0.5 eV lower.", "As a test of the program alone, VASP made r²SCAN+rVV10 single points on the same structures for 1099 steps of smaller fragments without spin. Its barriers differed from our DFT code's by a mean 0.004 eV (0.6% of their mean size), and by at most 0.03."], "outcome": "The top is a saddle that was converged on DFT's forces, with a negative curvature along its mode. DFT relaxations from its two sides gave the structures before and after it. Those could stop at 0.05 eV/Å, so either may be a shelf and no true minimum.", "top_above_the_reactants_eV": {"rev-vdW-DF2": 0.93, "r²SCAN+rVV10": 0.98, "optB88-vdW": 0.91, "RPBE": 0.91, "range": "0.07 eV, 8% of their mean size (0.07 eV without RPBE)"}, "reaction_energy_eV": {"rev-vdW-DF2": -0.09, "r²SCAN+rVV10": -0.04, "optB88-vdW": -0.02, "RPBE": 0.23, "range": "0.32 eV, of values near zero (0.07 eV without RPBE)", "signs": "differ, but only by RPBE's"}, "rates": {"about": "By transition-state theory, at kT/h over the highest in free energy of the top and the two sides, with no tunnelling, diffusion or count of equivalent paths. Where two fragments meet, a constant is per site, and is to be multiplied by both coverages. The adsorbate's atoms vibrate harmonically on a rigid slab, with imaginary modes and those under 50 cm⁻¹ raised to that, which understates the entropy of what is loosely bound.", "°C": [200, 300, 400], "forward": {"rev-vdW-DF2_zero_point_change_to_the_top_eV": -0.06, "rev-vdW-DF2_prefactor_over_the_top_at_300_°C_per_s": "6.5e+12", "log10_rate_constant_per_s": {"rev-vdW-DF2": [3.5, 5.2, 6.4], "r²SCAN+rVV10": [3.0, 4.8, 6.0], "optB88-vdW": [3.7, 5.4, 6.6], "RPBE": [3.7, 5.3, 6.5], "range": [0.7, 0.6, 0.6], "range_without_RPBE": [0.7, 0.6, 0.6]}}, "backward": {"rev-vdW-DF2_zero_point_change_to_the_top_eV": 0.05, "rev-vdW-DF2_prefactor_over_the_top_at_300_°C_per_s": "2.4e+12", "log10_rate_constant_per_s": {"rev-vdW-DF2": [1.0, 2.9, 4.3], "r²SCAN+rVV10": [1.0, 2.9, 4.3], "optB88-vdW": [2.0, 3.8, 5.1], "RPBE": [4.6, 5.9, 6.9], "range": [3.6, 3.0, 2.6], "range_without_RPBE": [1.0, 0.9, 0.8]}}}, "in_rev-vdW-DF2": {"apart": {"Hf(CH2)(CH3)Cp2*": "Hf to 1 Hf and 1 Si; C to 2 Hf and 1 Si; H to 1 Hf (×4); C to 1 Hf", "Hf(CH3)Cp2*": "Hf to 4 Hf and 2 Si; C to 1 Hf (×3); H to 1 Hf (×2)", "CH2*": "C to 2 Hf and 1 Si"}, "along_the_path": {"before": {"eV_against_the_top_on_the_structures_mesh": -0.32, "parting_Hf1–C2_Å": 2.46, "bonded": "Hf to 1 Si; C to 2 Hf and 1 Si; H to 1 Hf (×3)"}, "top": {"eV_against_the_top_on_the_structures_mesh": 0.0, "parting_Hf1–C2_Å": 3.36, "bonded": "Hf to 1 Si; C to 2 Hf and 1 Si; H to 1 Hf (×2); C to 1 Hf"}, "after": {"eV_against_the_top_on_the_structures_mesh": -0.25, "parting_Hf1–C2_Å": 4.04, "bonded": "Hf to 2 Hf and 2 Si; C to 2 Hf and 1 Si; H to 1 Hf (×3); C to 1 Hf"}}, "at_the_top": {"bonds_to_the_slab_Å": {"Hf1–Si(s)": [2.76], "C2–Si(s)": [1.96], "C2–Hf(s)": [2.32, 2.37], "H3–Hf(s)": [2.22], "C19–Hf(s)": [2.86], "H20–Hf(s)": [2.22]}, "own_bonds_Å": {"Hf1–C5": 2.31, "Hf1–C9": 2.54, "Hf1–C11": 2.49, "C9–C11": 1.41, "Hf1–C13": 2.49, "C11–C13": 1.43, "Hf1–C15": 2.57, "C13–C15": 1.42, "Hf1–C17": 2.58, "C9–C17": 1.42, "C15–C17": 1.41, "Hf1–C19": 2.59, "Hf1–C21": 2.55, "C19–C21": 1.43, "Hf1–C23": 2.51, "C21–C23": 1.41, "Hf1–C25": 2.49, "C23–C25": 1.43, "Hf1–C27": 2.56, "C19–C27": 1.42, "C25–C27": 1.42}, "bader_charge_e": -0.9, "bader_charges_e": {"Hf1": 1.92, "C2": -1.16, "C5": -0.48, "C9": -0.12, "C11": -0.15, "C13": -0.17, "C15": -0.13, "C17": -0.16, "C19": -0.23, "C21": -0.14, "C23": -0.13, "C25": -0.15, "C27": -0.11}, "work_function_eV": {"clean": 4.4, "with_it": 3.59}, "d_band_centre_of_the_bonded_atoms_when_clean_eV": 1.4, "largest_move_of_a_slab_atom_Å": 0.2, "wavenumbers_cm-1": "28i 36 55 72 74 84 98 109 157 204 218 233 241 256 268 273 278 295 317 324 364 421 484 550 586 592 593 596 622 641 729 784 793 803 807 810 813 822 830 833 857 888 897 901 917 972 997 1011 1031 1042 1043 1050 1057 1060 1127 1129 1217 1241 1339 1344 1363 1367 1373 1379 1414 1420 1421 1421 1433 2697 2776 2825 2855 2918 2962 3067 3105 3129 3133 3137 3142 3144 3154 3158", "structure_Å": "Hf1 0.00 0.00 2.65; C2 -2.91 0.01 0.99; H3 -3.41 -0.85 1.53; H4 -3.20 0.90 1.58; C5 2.26 -0.27 2.27; H6 2.93 -0.19 3.14; H7 2.39 -1.30 1.86; H8 2.58 0.52 1.56; C9 0.72 -2.06 3.94; H10 1.78 -2.19 4.18; C11 -0.23 -1.37 4.72; H12 -0.04 -0.90 5.68; C13 -1.49 -1.44 4.04; H14 -2.43 -1.02 4.39; C15 -1.30 -2.21 2.87; H16 -2.07 -2.52 2.17; C17 0.06 -2.57 2.79; H18 0.52 -3.17 2.00; C19 -0.27 2.57 2.46; H20 -0.43 3.37 1.71; C21 -1.30 2.09 3.32; H22 -2.37 2.18 3.14; C23 -0.70 1.57 4.48; H24 -1.22 1.16 5.34; C25 0.72 1.69 4.34; H26 1.46 1.36 5.06; C27 0.98 2.32 3.10; H28 1.95 2.59 2.70; Si(s) -1.15 0.08 0.14; Hf(s) -3.49 1.44 -0.81; Hf(s) -3.05 -1.80 -0.45; Hf(s) -0.35 2.68 -0.40"}}, "notes": ["Whatever has over nine atoms other than H is in a wider cell than the rest. Each energy is taken against its own cell's clean slab."], "run_times": ["a search for a fragment's poses with the learned potential PET-MAD (124 atoms): 1,498 s on 16 vCPUs (AMD EPYC).", "a search for a step's saddles with the learned potential PET-MAD (124 atoms): 1,682 s on 16 vCPUs (AMD EPYC).", "rev-vdW-DF2 search for a saddle and its ends in our DFT code, with the learned potential PET-MAD choosing the steps (124 atoms): 7,748 s on 16 vCPUs (Intel Xeon).", "rev-vdW-DF2 relaxation of a slab in our DFT code (96 atoms): 89 s on 16 vCPUs (AMD EPYC).", "rev-vdW-DF2 single point on a slab in our DFT code, with a search for lower electronic states, 3 runs (96 to 124 atoms): 130 to 513 s each on 16 vCPUs (AMD EPYC, Intel Xeon).", "r²SCAN+rVV10 single point on a slab in our DFT code, with a search for lower electronic states, 2 runs (96 to 124 atoms): 285 to 327 s each on 16 vCPUs (AMD EPYC, Intel Xeon).", "optB88-vdW single point on a slab in our DFT code, with a search for lower electronic states, 2 runs (96 to 124 atoms): 124 to 138 s each on 16 vCPUs (Intel Xeon).", "RPBE single point on a slab in our DFT code, with a search for lower electronic states, 2 runs (96 to 124 atoms): 66 to 120 s each on 16 vCPUs (AMD EPYC, Intel Xeon).", "searches for saddles and their ends with a learned potential, and not DFT (124 atoms): 42 s on one shared H100.", "rev-vdW-DF2 force constants of an adsorbate by finite differences in our DFT code, 5 runs (124 atoms): 1,271 to 2,262 s each on 16 vCPUs (AMD EPYC, Intel Xeon)."]}